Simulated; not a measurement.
{"formula": "Gd2TiO5", "space_group": "Pnma", "property": "core-level shift in X-ray photoemission", "of": {"line": "O 1s", "reference": "IrO₂, in space group 136"}, "method": {"name": "r²SCAN without spin–orbit coupling, with a core electron taken out of one atom in a supercell of 96 atoms, and the valence electrons relaxed (ΔSCF). Our own script subtracts the reference crystal's result", "program": "VASP 6.6.1, with our DFT code and pydefect 0.10.1 for a charged supercell's images", "known_error": "Our only tests on magnets were ten lines of Fe, Co, Ni, NiO, Co₃Sn₂S₂, CuBi₂O₄ and VN (to which r²SCAN gives moments), of which divalent Cu's lay 1.5 eV below the measured one, and the others from 0.7 below to 0.4 above, while in ionic oxides without moments most lines were about 1 eV too high."}, "notes": ["The spins were started in the crystal's antiferromagnetic order. The reference, IrO₂, is calculated with no moments allowed, so any shift includes what the moments themselves do.", "The hole leaves the supercell charged. The screening part includes a correction of +0.39 eV for its periodic images, with the electrons' permittivity of 4.7 to 4.9 that our DFT code gives in PBEsol.", "Counted from the valence band's top, as the known error's measurements of such crystals are too, a shift tells as much of that top as of the atom's charge. Counted from the Fermi level, as most spectra are, the line would lie higher by up to that top's real distance from the conduction band. The top is r²SCAN's, whose error differs between kinds of state, so a small shift between two crystals with unlike tops may be the functional's.", "The f states of Gd are treated as ordinary bands, without spin–orbit coupling or a correction for their correlation. If they lie at the valence band's top, the energy, which is counted from there, is less sure than usual.", "The sites of O are numbered as the structure lists them, and a value without a site is the mean over its atoms.", "A positive shift is a higher binding energy than the reference's. The initial-state part is from the level's depth in the ground state, and the screening part is positive where the hole is screened less well than in the reference. Satellites, vibrations and surfaces are left out.", "The level's depth is from the crystal's own cell, and the screening part from two runs of the supercell with the same settings, with the hole and without. There the hole's atom is a species of its own, and the others may have softer PAW files.", "The reference was calculated at its measured structure.", "The remaining notes are on the crystal's structure and ground state.", "In a wide-gap oxide of Ti, V, Nb, Ta, Mo or W, the gap in r²SCAN is typically 0 to 15% below the measured edge of absorption, by our tests.", "r²SCAN can choose the wrong magnetic order, or give one to a crystal that really has none."], "caution": "The crystal's structure or ground state is in some doubt; see the notes after the results.", "values": {"binding_energy_from_the_valence_band_top_eV": 527.7, "binding_energy_shift_eV": -2.3, "initial_state_part_eV": -3.66, "screening_part_eV": 1.37, "binding_energy_from_the_valence_band_top_by_site_eV": {"O1": 528.04, "O2": 527.57, "O3": 527.77, "O4": 527.92, "O5": 527.22}, "binding_energy_shift_by_site_eV": {"O1": -1.96, "O2": -2.43, "O3": -2.23, "O4": -2.08, "O5": -2.78}, "initial_state_part_by_site_eV": {"O1": -3.3, "O2": -3.8, "O3": -3.66, "O4": -3.44, "O5": -4.12}, "screening_part_by_site_eV": {"O1": 1.34, "O2": 1.37, "O3": 1.43, "O4": 1.36, "O5": 1.34}, "counted_from": "the valence band's top", "reference_counted_from": "the Fermi level"}, "structure": {"cell": {"a": 10.486, "b": 3.744, "c": 11.336}, "sites": [["Gd", "4c", 0.1117, 0.25, 0.2222], ["Gd", "4c", 0.1368, 0.25, 0.5562], ["Ti", "4c", 0.177, 0.25, 0.8792], ["O", "4c", 0.0122, 0.25, 0.8447], ["O", "4c", 0.224, 0.25, 0.0405], ["O", "4c", 0.2601, 0.25, 0.73], ["O", "4c", 0.2651, 0.25, 0.3819], ["O", "4c", 0.4932, 0.25, 0.1046]], "relaxed_in": "r²SCAN", "starting_structure": "a calculated one from the Materials Project"}, "ground_state": {"method": "r²SCAN", "program": "our DFT code", "energy_above_hull_meV_per_atom": 0, "magnetic_order": "antiferromagnetic", "kind_of_order_is_decided_in_this_method": false}, "notes_on_the_results": {"notes": ["The remaining notes are on the crystal's structure and ground state.", "Learned potentials relaxed some other structures of this formula and put them higher, and DFT didn't calculate them, so one may still be lower.", "The magnetic order is undecided, since the lowest states are too close to rank with confidence.", "The gap depends on the order: in r²SCAN and on the same k-points, another state, with a net moment of 3.5 μB per formula unit, has a gap that is 0.05 eV narrower."]}, "run_times": {"this_property": ["Our DFT code, PBEsol DFPT permittivity and Born charges with their ground state (32 atoms, 24 k-points, 128-point k-mesh for the field's response in a reduced basis, spin-polarised): 8.6 min on 16 vCPUs (AMD EPYC).", "pydefect, image-charge correction: 2 s on 4 vCPUs (AMD EPYC).", "Its runs, timed or not, include those on its reference."]}}